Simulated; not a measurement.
{"formula": "YFeIn4", "space_group": "Cmcm", "property": "magnetic ground state among collinear orders", "method": {"name": "r²SCAN", "program": "dft", "known_error": "On metals of V to Ni other than oxides and halides in our tests, it told rightly whether a magnet has a net moment or is an antiferromagnet in 82 of 96, made strong magnets' net moments 14% too large on average, and gave moments to 13 of 22 that have no magnetic order. Its competing phases and elements may have used any of our builds. Put on one zero, their energies agreed within 0.13 meV per atom in nine of ten, but about one magnetic run in fifty ended in another state."}, "notes": ["The moments are spins alone, and a site's is that within a sphere whose radius is about 0.4 of its atom's shortest bond.", "r²SCAN puts the magnetic metals Cr, Fe and Co too low in energy beside many of their compounds, so one that has been made can seem unstable, most of all where that element is among its competing phases.", "Plain r²SCAN's moments in the antiferromagnetic metals that we tested were about right where the measured ones are large, but 1 to 2 μB too high where those are about 2 μB or less. Plain r²SCAN also gives moments, small or large, to many metals that have no magnetic order."], "caution": "Some of these results are doubtful; see the notes after them.", "values": {"magnetic_order": "antiferromagnetic", "kind_of_order_is_decided_in_this_method": true, "net_moment_μB_per_formula_unit": 0.0, "site_moments_μB": {"Fe": [2.52, -2.52]}, "list_of_orders": [{"order": "the ground state's order (spins opposed in none of the Fe–Fe pairs at 4.36 Å, all at 4.37 Å and none at 8.54 Å)", "energy_meV_per_magnetic_atom": -74}, {"order": "spins opposed in none of the Fe–Fe pairs at 4.36 Å, all at 4.37 Å and all at 8.54 Å", "energy_meV_per_magnetic_atom": -61}, {"order": "spins opposed in all of the Fe–Fe pairs at 4.36 Å, half at 4.37 Å and half at 8.54 Å", "energy_meV_per_magnetic_atom": -38}, {"order": "spins opposed in none of the Fe–Fe pairs at 4.36 Å, none at 4.37 Å and all at 8.54 Å", "energy_meV_per_magnetic_atom": -31}, {"order": "parallel spins", "energy_meV_per_magnetic_atom": 0}]}, "structure": {"cell": {"a": 4.347, "b": 16.634, "c": 7.51}, "sites": [["Y", "4c", 0, 0.3718, 0.25], ["Fe", "4c", 0, 0.7285, 0.25], ["In", "4a", 0, 0, 0], ["In", "4c", 0, 0.5687, 0.25], ["In", "8f", 0, 0.1842, 0.0478]], "relaxed_in": "r²SCAN", "starting_structure": "a guess, made by putting other elements into a known structure and scaling its cell"}, "ground_state": {"method": "r²SCAN", "program": "dft", "energy_above_hull_meV_per_atom": 147}, "notes_on_the_results": {"notes": ["By their coarse meshes of k-points, the list's energies can be several meV off.", "Spins are parallel out to 4.35 Å, and opposed in all of the Fe–Fe pairs at 4.40 Å. The spins form alternating (011) layers, 3.4 Å apart.", "This is the lowest state found from nine collinear starts. The list's distances and energies, per Fe, are from rougher runs with fewer k-points, on the structure relaxed from parallel spins. With the two compared states relaxed and with the full k-points, this state lies 90 meV per Fe below parallel spins. The list leaves out further states, from −27 up."]}}